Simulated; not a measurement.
{"step": "MoI4* + SiCl3* → MoI3* + SiCl3I*", "face": "hexagonal MoSi₂(10-11)", "about": "Part of a network of reactions for the thermal atomic layer deposition of MoSi2 on itself. The slab was cut from the crystal at rev-vdW-DF2's lattice (a = 4.612, c = 6.600 Å), and is 6.8 Å thick, with its lowest 45% of atoms held and Si outermost. In rev-vdW-DF2 it had the lowest surface energy, by only 0.7%, of 24 endings of 6 low-index faces that aren't polar, each in its smallest cell, at chemical potentials midway between those of the film's equilibria with its two neighbouring solids. In rev-vdW-DF2's tests of this slab with Cl, CO and an adatom, a finer k-mesh than the energies' moved an energy of adsorption by up to 0.02 eV (1.5%), a wider cell (where the site was the same) by 0.02 eV (1.3%), and more held layers by 0.03 eV (2.0%), where the percentages are of those energies' mean size. The solid MoSi2 of a cycle's reactions is the usual form, against which this one's static energy is +0.028 eV an atom in rev-vdW-DF2. The film is taken to be this form of the crystal, though it may grow in another, or be amorphous.", "method": "Plane-wave PAW DFT in our DFT code. rev-vdW-DF2 made the structures and vibrations, from starts that learned potentials proposed, and r²SCAN+rVV10, optB88-vdW and RPBE are single points on those structures. optB88-vdW is close kin to rev-vdW-DF2, so their agreement shows little, and RPBE has no dispersion, so it binds large fragments too weakly. A star marks what is adsorbed. Each fragment is alone in its cell on a clean face, where a film that grows is crowded and rough. Energies are electronic, with no zero-point energy unless they say so. The slab is Mo18Si42, with its lowest 27 atoms held, in a cell of 1.07 nm² by 25 Å, with a dipole correction. Its k-mesh is 2×2 shifted for structures and 3×3 for energies, which are extrapolated from a Gaussian smearing of 0.2 eV. Each energy had a search for lower electronic states. rev-vdW-DF2's also tested for a magnet, and the other methods have spin only where it found one. Wavenumbers are with the slab held still, so by the reduced mass the stretch of a bond to one of its atoms is too low, by up to about half where that atom is much the lighter. Reactants and products are each at their lowest found, and apart, from runs that aren't among those timed here. For a metal complex that any cycle doses, a whole silane, H2, O2, O3 and N2O, that is only among the forms in which it lands from the gas. Atoms count as bonded within 1.22 times the sum of their covalent radii plus 0.1 Å, and hollows of different stacking aren't told apart.", "search": "The learned potential PET-MAD began 36 scans and 80 guesses with the bonds half made, and refined the lowest, which it also tried at 24 other places. Another learned potential climbed from 32 copies of the lowest tops. DFT tried 1 of the lowest paths, and a lower one may exist. Moves between sites and conformers are taken to be faster than the step. One calculator jumped between all these structures, which is the likely cause of any warning on its trajectory's energy.", "known_errors": ["Against 15 barriers of small molecules on Ru, Rh, Ir and NiAl, derived from measurements (three are those of functionals that match molecular beams, one of them RPBE), the mean absolute error was 0.41 eV (46% of the mean size) in rev-vdW-DF2, 0.50 (55%) in r²SCAN+rVV10, 0.35 (39%) in optB88-vdW and 0.16 (18%) in RPBE. On average rev-vdW-DF2 put the 7 from the gas 0.56 eV (77%) too low, the 5 splittings on the surface 0.29 eV (31%) too low and the 3 recombinations 0.28 eV (22%) too high. In rev-vdW-DF2, 29 differences between them of over 0.2 eV (0.87 on average) were 58% off, and 86% had the right sign. So rev-vdW-DF2 missed our pass mark (0.2 eV and 25%, with differences under 50% off and 85% right in sign). RPBE met it. Trends between faces are barely tested. No measured case had a halogen, a precursor or a large ligand, or was on Mo or a silicide.", "In all 26 whole reactions that were checked against tabulated enthalpies (of metal halides, carbonyls and RuO₄), all four methods put the way from the gaseous precursor to the film too far uphill, by a mean 1.6 to 1.9 eV a molecule (47% to 57% of the mean size). Their spread doesn't show this error, and how it's shared among the steps is unknown.", "A random 162 steps were searched again on PET-MAD alone, about three times as hard and from another seed. In rev-vdW-DF2 its top was over 0.1 eV lower (about 14% of a typical barrier) in 24, and that much higher in 11. Only 10 of the lower ones were converged saddles that lead to the products, and those were at most 0.5 eV lower.", "As a test of the program alone, VASP made r²SCAN+rVV10 single points on the same structures for 1099 steps of smaller fragments without spin. Its barriers differed from our DFT code's by a mean 0.004 eV (0.6% of their mean size), and by at most 0.03."], "outcome": "On the lowest proposed path DFT couldn't converge this step's saddle, so the barrier is only an estimate, which may be too high or too low. The top is no stationary point: DFT relaxed it with its reacting coordinates held where PET-MAD's path was highest, and with springs on any other bond within the adsorbate that was about to part. ", "reaction_energy_eV": {"rev-vdW-DF2": 0.55, "r²SCAN+rVV10": 0.49, "optB88-vdW": 0.4, "RPBE": 0.05, "range": "0.50 eV, 134% of their mean size (0.15 eV without RPBE)", "signs": "agree"}, "in_rev-vdW-DF2": {"apart": {"MoI4*": "Mo to 1 Mo and 3 Si; I to 2 Si (×2); I to 1 Mo and 1 Si", "SiCl3*": "Si to 1 Si", "MoI3*": "Mo to 2 Mo and 4 Si; I to 1 Si (×2); I to 1 Mo and 2 Si", "SiCl3I*": "no bond to the slab"}, "at_the_top": {"bonds_to_the_slab_Å": {"Mo1–Si(s)": [2.36, 2.37, 2.46], "Mo1–Mo(s)": [2.97, 3.39], "I3–Si(s)": [2.59], "I4–Mo(s)": [2.87], "I5–Si(s)": [2.64, 2.96], "Cl6–Si(s)": [2.5], "Si7–Si(s)": [2.38]}, "own_bonds_Å": {"Mo1–I2": 2.77, "Mo1–I4": 2.75, "Mo1–I5": 2.99, "Cl6–Si7": 2.2, "Si7–Cl8": 2.06, "Si7–Cl9": 2.06}, "bader_charge_e": -1.27, "bader_charges_e": {"Mo1": 0.43, "I2": -0.4, "I3": -0.36, "I4": -0.28, "I5": -0.28, "Cl6": -0.69, "Si7": 1.76, "Cl8": -0.73, "Cl9": -0.73}, "work_function_eV": {"clean": 5.07, "with_it": 5.15}, "d_band_centre_of_the_bonded_atoms_when_clean_eV": -0.2, "largest_move_of_a_slab_atom_Å": 1.02, "wavenumbers_cm-1": "27i 22 33 36 45 48 52 55 63 72 77 87 97 106 111 112 116 120 166 177 183 210 233 257 364 500 546", "structure_Å": "Mo1 0.00 0.00 0.94; I2 -0.73 -0.30 3.59; I3 -2.44 2.95 2.00; I4 2.19 -1.59 1.43; I5 1.45 2.35 2.08; Cl6 -6.26 7.04 2.38; Si7 -4.71 5.48 2.26; Cl8 -5.69 4.02 3.33; Cl9 -3.25 6.35 3.42; Mo(s) -0.87 -0.79 -2.23; Mo(s) 2.11 -0.29 -1.13; Si(s) 0.10 1.41 -1.08; Si(s) -2.21 0.09 0.09; Si(s) -0.86 -2.10 0.29; Si(s) -2.94 2.61 -0.52; Si(s) 1.20 3.73 -0.16; Si(s) 3.35 1.73 -0.09; Si(s) -6.12 7.24 -0.11; Si(s) -4.13 5.12 -0.02"}}, "notes": ["SiCl3I* is taken as it lands from the gas, with no full bond from its Si to the slab. A form with one may be much lower, and may be the one in which it lands on another face.", "Past the top further bonds part, to give MoI3* + SiCl2I* + Cl*, so the path doesn't end at the equation's products, and any backward rate follows only from detailed balance."], "doubts": ["Some of these results are doubtful; see the notes after them."], "notes_on_the_results": {"doubts": ["MoI4* moves an atom of the slab by 1.04 Å, so it doesn't simply lie on the face as that was cut.", "MoI3* moves an atom of the slab by 1.04 Å, so it doesn't simply lie on the face as that was cut.", "The top moves an atom of the slab by 1.02 Å, so it doesn't simply lie on the face as that was cut."]}, "run_times": ["a search for a fragment's poses with the learned potential PET-MAD (65 atoms): 976 s on 16 vCPUs (AMD EPYC).", "a search for a step's saddles with the learned potential PET-MAD (69 atoms): 2,769 s on 16 vCPUs (Intel Xeon).", "rev-vdW-DF2 search for a saddle and its ends in our DFT code, with the learned potential PET-MAD choosing the steps (69 atoms): 3,240 s on 16 vCPUs (Intel Xeon).", "rev-vdW-DF2 relaxation of a slab in our DFT code (60 atoms): 35 s on 16 vCPUs (Intel Xeon).", "rev-vdW-DF2 single point on a slab in our DFT code, with a search for lower electronic states, 3 runs (60 to 69 atoms): 21 to 212 s each on 16 vCPUs (AMD EPYC, Intel Xeon).", "r²SCAN+rVV10 single point on a slab in our DFT code, with a search for lower electronic states, 2 runs (60 to 69 atoms): 92 to 94 s each on 16 vCPUs (AMD EPYC, Intel Xeon).", "optB88-vdW single point on a slab in our DFT code, with a search for lower electronic states, 2 runs (60 to 69 atoms): 35 to 38 s each on 16 vCPUs (AMD EPYC, Intel Xeon).", "RPBE single point on a slab in our DFT code, with a search for lower electronic states, 2 runs (60 to 69 atoms): 21 to 33 s each on 16 vCPUs (AMD EPYC, Intel Xeon).", "searches for saddles and their ends with a learned potential, and not DFT (69 atoms): 51 s on one shared H100.", "rev-vdW-DF2 force constants of an adsorbate by finite differences in our DFT code, 2 runs (69 atoms): 280 to 340 s each on 16 vCPUs (AMD EPYC)."]}